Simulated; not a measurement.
{"material": "amorphous Sb₂₁In₂₀Ge₆Se₅₃", "nominal_atomic_percent": {"Ge": 6.0, "In": 20.0, "Sb": 21.0, "Se": 53.0}, "how_its_cells_were_made": "A learned potential (a NEP) cooled 6 melts of about 100 atoms (starting temperature 1200 K) at 0.7 to 2.1 K/ps, under 0.3 GPa, and another, PET-MAD, annealed them. VASP, in r²SCAN+rVV10 without spin, then relaxed each glass's atoms and volume at 0 K. The melts were cooled under a load, which was chosen to bring six trial glasses near their measured densities. So fast a quench leaves more disorder than a real glass has, and the composition may really crystallise or unmix.", "remarks": ["Some of these results are doubtful; see the notes after them."], "cell": "Number 2 of 5. One cell's values scatter about the glass's.", "atoms_in_the_cell": {"Ge": 6, "In": 20, "Sb": 22, "Se": 54}, "structure": {"method": "A learned potential's quench, last relaxed in r²SCAN+rVV10 by our DFT code.", "cubic_cell_side_angstrom": 14.319, "positions_angstrom": {"Ge": [[13.01, 9.82, 12.85], [9.78, 14.21, 12.13], [0.67, 11.21, 7.72], [7.44, 7.12, 3.66], [11.29, 9.44, 1.67], [7.53, 6.71, 11.09]], "In": [[13.09, 10.66, 4.81], [5.7, 5.93, 13.64], [2.63, 5.27, 6.6], [8.05, 11.14, 10.13], [4.16, 6.34, 10.11], [1.98, 5.02, 13.26], [11.71, 10.65, 9.54], [10.01, 11.89, 13.48], [9.46, 4.17, 2.04], [0.86, 10.68, 1.97], [9.07, 10.79, 5.98], [11.98, 6.53, 4.04], [13.74, 7.46, 7.17], [7.4, 0.26, 8.6], [1.65, 1.09, 13.34], [3.15, 1.89, 5.71], [13.27, 6.06, 0.58], [12.97, 3.29, 6.67], [10.54, 5.79, 7.69], [0.87, 3.91, 3.11]], "Sb": [[6.63, 6.62, 7.17], [12.6, 2.44, 0.25], [0.99, 10.03, 10.08], [12.5, 2.37, 10.29], [7.89, 12.14, 2.59], [12.05, 0.1, 4.55], [7.98, 2.13, 3.38], [5.13, 10.36, 14.22], [8.28, 2.17, 12.71], [9.69, 1.62, 5.65], [3.58, 7.8, 3.72], [2.67, 11.25, 12.85], [8.94, 0.28, 1.42], [3.18, 12.2, 5.21], [4.93, 13.11, 11.02], [10.04, 6.12, 10.47], [9.65, 3.26, 10.41], [5.2, 12.67, 1.63], [4.67, 2.26, 1.27], [5.78, 13.77, 4.92], [2.98, 2.59, 9.88], [4.74, 8.69, 6.39]], "Se": [[2.06, 13.11, 0.18], [0.66, 1.73, 1.39], [12.33, 4.24, 2.27], [0.43, 5.91, 5.21], [13.54, 8.77, 2.87], [5.86, 12.09, 8.84], [10.07, 10.0, 11.61], [3.37, 4.02, 4.2], [8.54, 10.43, 0.77], [7.19, 9.28, 4.79], [5.92, 0.32, 0.02], [8.26, 2.86, 8.35], [6.86, 5.23, 4.91], [12.36, 11.44, 0.33], [2.72, 7.59, 8.07], [13.3, 8.42, 9.66], [1.43, 5.97, 1.42], [0.88, 9.52, 6.02], [13.74, 11.87, 11.02], [11.6, 7.73, 14.05], [1.19, 0.92, 10.8], [5.65, 7.59, 2.16], [3.62, 2.89, 13.24], [9.37, 9.74, 8.3], [10.09, 3.83, 13.8], [6.17, 4.72, 11.27], [6.1, 1.05, 10.77], [0.18, 12.53, 3.64], [10.68, 4.18, 5.53], [1.92, 4.86, 10.49], [2.23, 12.99, 7.52], [12.18, 1.17, 8.07], [12.14, 0.38, 11.99], [13.7, 4.35, 12.89], [11.5, 0.21, 2.0], [3.55, 7.15, 12.79], [10.71, 11.5, 4.13], [14.09, 1.94, 4.76], [13.08, 5.12, 8.51], [8.2, 13.34, 6.28], [3.1, 0.12, 3.85], [9.37, 6.83, 2.33], [4.97, 4.75, 7.88], [7.73, 7.5, 13.31], [12.74, 11.91, 7.36], [6.15, 8.2, 9.83], [5.54, 1.36, 6.66], [3.42, 10.16, 2.58], [1.07, 9.46, 13.93], [9.52, 13.42, 9.84], [6.68, 11.82, 12.45], [1.64, 2.83, 7.61], [11.26, 7.96, 6.27], [6.33, 4.19, 1.13]]}}, "density": {"method": "The volume that VASP's r²SCAN+rVV10 gave after the learned potential's quench.", "known_error": "It was about 4% under the measured density in 32 chalcogenide glasses and films.", "g_per_cm3": 5.47}, "thermal_conductivity": {"method": "Calculated by the harmonic theory of Allen and Feldman, in r²SCAN+rVV10 without spin, by our plane-wave PAW DFT code. That relaxed the cell's atoms again at its volume, to 0.003 eV/Å, and found its force constants by perturbation theory, at 300 eV and Γ. They were interpolated to 4×4×4 wavevectors, with the long-ranged forces of the Born charges. A mode's diffusivity sums its couplings to the others by the heat flux, and we gave that sum's delta function a Gaussian's standard deviation of 0.37 meV, which is four spacings of the lower half of the modes. The modes have Bose–Einstein statistics, and the structure is frozen at every temperature. Anharmonicity, the long free paths of sound waves, any electrons' heat and a film's interfaces are left out.", "known_error": "It usually reads low, and it failed its check on changes. For about 35 chalcogenide glasses and films at room temperature, it gave a median of about 0.75 of the measured value, and 0.6 to 1.15 for eight in ten. Most bulk selenides read about 0.7, as did Ge₂Sb₂Te₅, the best-measured film, while one laboratory's films and two Te-rich glasses mostly read high. It followed the changes among bulk Ge–Ga–Se glasses, but among like tellurides it did worse than assuming none. Other temperatures are unchecked, and many such glasses soften or crystallise below 600 K.", "at_300_k_w_per_m_k": 0.193, "along_x_y_and_z_at_300_k_w_per_m_k": [0.188, 0.168, 0.222], "by_temperature_w_per_m_k": {"100 K": 0.172, "150 K": 0.184, "200 K": 0.189, "250 K": 0.191, "300 K": 0.193, "400 K": 0.194, "500 K": 0.195, "600 K": 0.195}}, "dielectric_response": {"method": "Perturbation theory in r²SCAN+rVV10 by our DFT code, on one shifted k-point, with the ions' part from the harmonic modes at Γ. One soft mode can dominate that part in a cell.", "known_error": "These weren't checked against measurements, and defect levels in a quenched cell's gap can inflate them. In 99 chalcogenide cells the electronic constant was a median 6% above that of a method in VASP, and the static one 9%. In this cell, the program warned that the k-points may be too few for this response.", "electronic_dielectric_constant": 11.8, "static_dielectric_constant": 32.0, "mean_born_charges_e": {"Ge": 2.38, "In": 3.25, "Sb": 1.97, "Se": -2.27}}, "notes_on_the_results": {"remarks": ["3 of the 6 melts showed Bragg peaks at first, and ended amorphous only when cooled again, faster.", "1 of the 6 melts ended with crystallites or stacked layers, and is left out."]}, "run_times": ["r²SCAN+rVV10 relaxation, perturbation theory with a field and Allen–Feldman sums in our DFT code (102 atoms): 1,071 s on 16 vCPUs (AMD EPYC)."]}